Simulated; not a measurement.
{"formula": "Rb2Bi2Ga2O7", "space_group": "P-3m1", "property": "band gap", "method": {"name": "HSE06, without phonons or spin–orbit coupling, but for the values that name the coupling", "program": "dft", "known_error": "In our tests on crystals other than halides to which it gave 4 to 6 eV, HSE06 missed 14 measured band gaps by 0.4 eV on average, nearly always too narrow, and 28 edges of absorption by as much, either way."}, "notes": ["The change that spin–orbit coupling makes to the gap is from HSE06 made self-consistent with it."], "values": {"band_gap_eV": 4.54, "gap_type": "indirect", "valence_top_at": "Γ", "conduction_bottom_at": "K", "least_direct_gap_eV": 4.67, "least_direct_gap_at": "K", "band_gap_with_spin_orbit_eV": 4.47, "least_direct_gap_with_spin_orbit_eV": 4.6}, "structure": {"cell": {"a": 5.867, "c": 8.541}, "sites": [["Rb", "2d", "1/3", "2/3", 0.4126], ["Bi", "2d", "1/3", "2/3", 0.851], ["Ga", "2c", 0, 0, 0.212], ["O", "1a", 0, 0, 0], ["O", "6i", 0.1692, 0.8308, 0.7102]], "relaxed_in": "r²SCAN", "starting_structure": "a calculated one, made by putting other elements into a structure from the Materials Project or the Crystallography Open Database and relaxing it with the learned potential PET-OMat"}, "ground_state": {"method": "r²SCAN", "program": "dft", "energy_above_hull_meV_per_atom": 1, "band_gap_eV": 3.72, "band_gap_with_spin_orbit_eV": 3.67, "magnetic_order": "none"}, "run_times": {"this_property": ["HSE06 single point with band energies, 2 runs (13 atoms): 11 s (18 k-points, bands at 1 k-point) and 17 s (36 k-points, bands at 5 k-points) on 16 vCPUs.", "HSE06+SOC single point with band energies (13 atoms, 18 k-points, bands at 1 k-point): 90 s on 16 vCPUs (Intel Xeon).", "Together these used 31 vCPU-minutes."]}}